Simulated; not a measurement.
{"material": "amorphous SiO₂/largely crystalline HfO₂ with an oxide layer of 75% Sr and 25% Ho", "family": "dipole layers between amorphous silica and largely crystalline hafnia", "design": {"dopant": "Sr", "codopant": "Ho", "share": 25}, "added_cations_1e14_per_cm2": {"Ho": 1.81, "Sr": 5.44}, "method": "Learned potentials made this structure. NEP89 quenched the two films, and PET-MAD relaxed them, and then, with every mass set to 25 u, melted the middle of the stack at 5000 K, held it at 3200 K for 4.5 ps, cooled it to 1400 K in 9 ps and then to 100 K, and relaxed it. r²SCAN in our DFT code at 500 eV (PAW, Γ point, dipole correction) then relaxed it for up to 12 steps, towards 0.12 eV/Å. Atoms tagged 0 stayed where the potentials put them, and those tagged 2 moved as one body. The undoped stacks' and crystalline oxides' values were calculated beforehand in our DFT code, with the same PAW files. A threshold shift is the vacuum step of a blank, which is the same stack with a layer of HfO₂, less this stack's. The learned potential is poor for open 4f shells, so it melted Y in place of Ho, and only the DFT relaxation tells the two apart. There Ho is trivalent, with its 4f electrons held in the core, so their levels are left out of the gap.", "check_against_measurements": "This method missed its check: for six elements, differences between mean shifts were 0.32 V off, where 0.25 was allowed and predicting no change gives 0.44. That supports a large change's direction, and not its size. The other quantities are unchecked. No measured shift was compared for Ho. Measured with Sr alone, in other stacks: the most negative of five caps of unknown dose (Kirsch et al., Applied Physics Letters, 2008), whose shifts were 0.25 to 0.6 V in size (Sivasubramani et al., VLSI Symposium 2007).", "limits": "There is no silicon channel, gate metal or fixed charge, and the layer was put at the interface by hand. The potentials have no explicit long-range electrostatics. PET-MAD's energies favour large dipoles more than r²SCAN's do, so it probably exaggerates differences between layers. The slab's free faces can set its gap. The melt's height is fixed by an assumed volume for each oxide, which the added thickness mostly repeats.", "note": "This is one small glass. Its step scatters from glass to glass by 0.6 to 1.2 V, depending on the layer, so only the mean of many is a prediction. A state's shares are as our DFT code divides it among the atoms, and another division would give other shares.", "caution": "Some of these results are doubtful; see the notes after them.", "zero_of_the_shifts": "The blank only adds HfO₂ to HfO₂, which should shift nothing, yet its vacuum step lies 0.26 ± 0.05 V from that of the stack with no layer, for an unknown cause. So the zero of these shifts is unsure by about that much, and those from the blank were mostly more negative than the measured ones.", "threshold_shift_of_all_cells_V": {"mean": -0.954, "standard_error": 0.081, "cells": 128, "mean_from_the_stack_with_no_layer": -0.689}, "r2SCAN": {"vacuum_step_hafnia_less_silica_eV": 0.408, "slab_gap_eV": 3.661, "highest_filled_state_shares": {"O": 0.94, "Si": 0.0, "Hf": 0.04, "Sr": 0.01, "Ho": 0.0}, "lowest_empty_state_shares": {"O": 0.69, "Si": 0.24, "Hf": 0.0, "Sr": 0.06, "Ho": 0.0}, "threshold_shift_V": -1.87, "largest_force_left_eV_per_angstrom": 0.108, "dopants": {"Ho": {"effective_coordination_number": 4.83, "oxygen_bond_angstrom": 2.191, "share_of_its_oxygens_on_Si": 0.0, "share_of_its_oxygens_on_Hf": 1.0}, "Sr": {"effective_coordination_number": 4.82, "oxygen_bond_angstrom": 2.496, "share_of_its_oxygens_on_Si": 0.67, "share_of_its_oxygens_on_Hf": 0.33}}, "Si_O_Si_bridges": 44, "oxygens_on_one_Si": 8, "O_O_bonds": 0}, "structure_from_the_learned_potentials": {"cell_angstrom": [10.5, 10.5, 29.0], "elements": "O Si O O O O O O O O O O O Si Si Si O O Si Si O O O O Si Si O Si Si O Si O Si O O O O Si O Si Si O O O Si O O O O O Si O O O O O O O Si O Si O Si O O Si Si Si Si O O O Hf O O Hf Hf O O O O O O O O O O O O Hf O O O Hf O Hf O O O O O O Hf O Hf O O Hf Hf Hf O O Hf O O O Hf Hf O O O O Hf O Hf Hf O Hf O Hf O Hf O O Hf Hf O O O Hf O O O Hf O O Sr Sr Ho O Ho Sr O Sr Sr Sr O O O O O", "tags": "01100111000100001100110111110001100100111000001010010110000111100011001111121122222111212221111211212221112211212222112211212122112221122211121211111111111111111", "positions_angstrom": [[9.02, 7.674, 6.009], [9.997, 8.336, 10.994], [2.974, 6.366, 10.734], [6.569, 7.898, 8.619], [5.704, 0.952, 7.661], [2.771, 8.302, 12.402], [4.657, 9.62, 11.2], [2.427, 1.961, 9.25], [7.184, 9.766, 6.072], [5.627, 4.313, 5.443], [6.888, 3.154, 7.328], [1.098, 2.962, 11.295], [9.786, 10.264, 5.969], [10.114, 6.482, 6.347], [3.222, 9.884, 6.29], [6.782, 3.162, 5.7], [0.791, 3.877, 14.614], [10.153, 4.829, 12.442], [4.653, 4.762, 6.709], [9.652, 3.538, 5.984], [5.768, 6.087, 10.376], [10.141, 6.276, 14.645], [3.261, 10.345, 7.842], [3.68, 3.283, 11.018], [5.901, 5.666, 11.981], [1.768, 6.31, 9.681], [2.277, 9.981, 10.224], [0.508, 5.219, 13.803], [9.175, 4.836, 8.606], [6.327, 1.685, 5.209], [5.993, 0.391, 6.137], [7.054, 10.122, 10.095], [3.093, 9.776, 11.674], [0.166, 2.249, 5.842], [3.303, 5.57, 6.284], [9.119, 2.332, 11.674], [5.41, 5.811, 7.675], [2.508, 6.942, 6.702], [5.659, 1.415, 11.772], [5.245, 2.857, 11.165], [7.715, 8.781, 9.36], [2.224, 7.022, 8.294], [3.272, 8.268, 6.209], [9.987, 6.098, 7.939], [8.67, 9.215, 6.5], [1.891, 0.118, 5.668], [8.524, 7.841, 10.379], [4.352, 3.371, 7.546], [5.911, 2.745, 9.671], [10.084, 5.055, 5.537], [0.534, 0.724, 6.372], [9.672, 4.166, 9.961], [1.067, 7.062, 5.99], [10.037, 9.901, 10.566], [5.894, 4.014, 12.039], [8.748, 9.251, 8.121], [8.274, 3.358, 5.128], [9.363, 3.619, 7.567], [5.638, 2.512, 8.134], [2.703, 0.327, 12.783], [6.077, 10.333, 11.502], [7.142, 6.137, 12.796], [10.072, 3.587, 11.445], [4.597, 10.316, 5.569], [0.81, 0.624, 8.001], [6.348, 6.304, 8.875], [2.27, 3.259, 10.216], [3.057, 6.688, 12.297], [2.168, 0.381, 8.891], [7.698, 5.417, 8.87], [0.553, 7.191, 10.342], [1.793, 4.645, 9.436], [0.365, 7.814, 18.29], [7.224, 6.116, 19.725], [7.255, 8.913, 20.216], [2.026, 0.809, 23.439], [2.066, 10.336, 19.651], [8.894, 3.697, 18.133], [3.775, 7.208, 23.871], [3.775, 10.014, 23.812], [7.274, 10.016, 23.819], [7.277, 1.958, 23.87], [3.776, 4.765, 23.817], [5.464, 8.789, 18.213], [7.242, 3.619, 20.169], [2.226, 8.905, 18.228], [9.016, 4.812, 21.863], [0.266, 8.825, 20.092], [9.024, 7.533, 22.056], [9.025, 0.811, 23.442], [5.524, 10.06, 21.858], [1.961, 1.062, 17.98], [7.549, 6.857, 16.476], [5.614, 10.225, 19.662], [1.91, 6.432, 18.489], [2.026, 6.059, 23.444], [5.261, 6.3, 18.145], [0.069, 0.337, 14.949], [9.014, 10.06, 21.858], [8.822, 8.955, 18.187], [7.273, 4.767, 23.825], [5.524, 4.811, 21.862], [5.527, 0.81, 23.443], [7.267, 2.507, 16.227], [5.47, 4.931, 19.693], [3.866, 0.877, 19.651], [3.775, 1.956, 23.869], [0.276, 3.396, 22.344], [9.405, 10.176, 16.417], [2.22, 4.838, 19.74], [2.023, 4.807, 21.861], [7.323, 0.951, 19.828], [3.777, 8.645, 22.341], [2.026, 2.281, 22.052], [5.526, 7.532, 22.058], [2.023, 10.056, 21.856], [3.752, 7.555, 18.749], [8.884, 4.915, 19.757], [0.273, 10.015, 23.809], [0.276, 7.208, 23.869], [3.826, 8.906, 20.253], [9.119, 1.031, 17.91], [0.276, 8.644, 22.34], [0.306, 3.958, 20.141], [7.276, 3.401, 22.346], [8.984, 10.262, 19.752], [7.277, 7.209, 23.872], [3.776, 3.396, 22.343], [9.599, 6.332, 18.603], [7.228, 2.392, 18.301], [0.277, 1.956, 23.868], [9.024, 6.062, 23.447], [5.528, 2.283, 22.058], [3.794, 6.143, 20.182], [7.117, 7.509, 18.226], [5.526, 6.06, 23.448], [9.026, 2.284, 22.056], [0.274, 4.766, 23.815], [3.978, 1.808, 16.038], [3.764, 2.176, 17.995], [3.797, 3.618, 20.23], [2.025, 7.53, 22.054], [2.265, 3.621, 18.13], [7.275, 8.65, 22.344], [7.755, 10.022, 15.425], [1.907, 6.046, 13.27], [7.945, 7.767, 14.123], [8.53, 4.758, 15.86], [6.007, 0.958, 15.689], [5.476, 3.483, 18.247], [0.335, 2.428, 18.446], [1.12, 8.381, 14.338], [0.262, 0.884, 19.981], [9.124, 1.239, 9.468], [2.023, 1.855, 14.511], [9.194, 0.303, 12.925], [9.968, 8.367, 12.609], [4.525, 6.222, 12.735], [0.097, 8.529, 16.46], [6.917, 9.856, 12.753], [5.757, 0.908, 17.85]]}, "structure_after_r2SCAN": {"cell_angstrom": [10.5, 10.5, 29.0], "elements": "O Si O O O O O O O O O O O Si Si Si O O Si Si O O O O Si Si O Si Si O Si O Si O O O O Si O Si Si O O O Si O O O O O Si O O O O O O O Si O Si O Si O O Si Si Si Si O O O Hf O O Hf Hf O O O O O O O O O O O O Hf O O O Hf O Hf O O O O O O Hf O Hf O O Hf Hf Hf O O Hf O O O Hf Hf O O O O Hf O Hf Hf O Hf O Hf O Hf O O Hf Hf O O O Hf O O O Hf O O Sr Sr Ho O Ho Sr O Sr Sr Sr O O O O O", "tags": "01100111000100001100110111110001100100111000001010010110000111100011001111121122222111212221111211212221112211212222112211212122112221122211121211111111111111111", "positions_angstrom": [[9.02, 7.674, 6.009], [10.065, 8.341, 10.943], [3.091, 6.315, 10.66], [6.569, 7.898, 8.619], [5.704, 0.952, 7.661], [2.917, 8.267, 12.279], [4.779, 9.61, 11.163], [2.498, 1.958, 9.189], [7.184, 9.766, 6.072], [5.627, 4.313, 5.443], [6.888, 3.154, 7.328], [1.086, 2.856, 11.173], [9.786, 10.264, 5.969], [10.114, 6.482, 6.347], [3.222, 9.884, 6.29], [6.782, 3.162, 5.7], [1.032, 3.848, 14.56], [10.346, 4.797, 12.408], [4.653, 4.762, 6.709], [9.652, 3.538, 5.984], [5.775, 6.067, 10.353], [10.432, 6.289, 14.542], [3.261, 10.345, 7.842], [3.692, 3.288, 11.004], [6.038, 5.669, 11.938], [1.824, 6.287, 9.68], [2.351, 9.997, 10.221], [0.761, 5.186, 13.734], [9.175, 4.836, 8.606], [6.327, 1.685, 5.209], [5.993, 0.391, 6.137], [7.121, 10.136, 10.099], [3.217, 9.767, 11.629], [0.166, 2.249, 5.842], [3.303, 5.57, 6.284], [9.119, 2.354, 11.685], [5.41, 5.811, 7.675], [2.508, 6.942, 6.702], [5.665, 1.436, 11.738], [5.261, 2.878, 11.151], [7.732, 8.777, 9.359], [2.224, 7.022, 8.294], [3.272, 8.268, 6.209], [9.987, 6.098, 7.939], [8.67, 9.215, 6.5], [1.891, 0.118, 5.668], [8.581, 7.847, 10.352], [4.352, 3.371, 7.546], [5.922, 2.771, 9.659], [10.084, 5.055, 5.537], [0.534, 0.724, 6.372], [9.672, 4.176, 9.96], [1.067, 7.062, 5.99], [10.129, 9.893, 10.475], [5.935, 4.023, 12.015], [8.748, 9.251, 8.121], [8.274, 3.358, 5.128], [9.363, 3.619, 7.567], [5.638, 2.512, 8.134], [2.839, 0.279, 12.772], [6.161, 10.375, 11.513], [7.348, 6.122, 12.634], [10.114, 3.569, 11.423], [4.597, 10.316, 5.569], [0.81, 0.624, 8.001], [6.348, 6.304, 8.875], [2.295, 3.235, 10.171], [3.24, 6.667, 12.209], [2.168, 0.381, 8.891], [7.698, 5.417, 8.87], [0.617, 7.166, 10.343], [1.816, 4.63, 9.415], [0.915, 7.785, 18.15], [7.786, 6.069, 19.555], [7.794, 8.877, 20.048], [2.587, 0.788, 23.272], [2.623, 10.316, 19.484], [9.451, 3.634, 17.997], [4.336, 7.187, 23.704], [4.336, 9.994, 23.644], [7.835, 9.996, 23.652], [7.838, 1.937, 23.703], [4.337, 4.745, 23.65], [5.996, 8.772, 18.051], [7.796, 3.584, 20.003], [2.773, 8.882, 18.074], [9.576, 4.791, 21.696], [0.808, 8.801, 19.932], [9.585, 7.512, 21.888], [9.586, 0.79, 23.274], [6.085, 10.039, 21.691], [2.507, 1.044, 17.804], [8.038, 6.837, 16.356], [6.152, 10.194, 19.511], [2.458, 6.407, 18.34], [2.587, 6.039, 23.277], [5.802, 6.272, 18.002], [0.432, 0.332, 14.837], [9.575, 10.04, 21.69], [9.346, 8.912, 18.058], [7.834, 4.747, 23.658], [6.085, 4.791, 21.695], [6.088, 0.79, 23.276], [7.808, 2.444, 16.079], [6.023, 4.902, 19.531], [4.414, 0.861, 19.489], [4.336, 1.935, 23.702], [0.837, 3.376, 22.176], [9.834, 10.125, 16.319], [2.766, 4.812, 19.574], [2.584, 4.787, 21.694], [7.864, 0.918, 19.695], [4.338, 8.625, 22.173], [2.587, 2.26, 21.885], [6.087, 7.512, 21.891], [2.584, 10.036, 21.689], [4.29, 7.525, 18.604], [9.444, 4.876, 19.602], [0.834, 9.994, 23.642], [0.837, 7.187, 23.702], [4.377, 8.889, 20.088], [9.648, 0.999, 17.787], [0.837, 8.624, 22.172], [0.864, 3.911, 19.976], [7.836, 3.38, 22.179], [9.534, 10.233, 19.613], [7.838, 7.188, 23.705], [4.337, 3.376, 22.176], [10.18, 6.275, 18.447], [7.774, 2.343, 18.172], [0.838, 1.936, 23.701], [9.585, 6.041, 23.28], [6.089, 2.262, 21.89], [4.344, 6.111, 20.025], [7.634, 7.492, 18.108], [6.088, 6.04, 23.28], [9.587, 2.264, 21.888], [0.835, 4.745, 23.647], [4.507, 1.82, 15.906], [4.303, 2.181, 17.87], [4.344, 3.583, 20.037], [2.586, 7.51, 21.887], [2.789, 3.602, 17.956], [7.836, 8.629, 22.176], [8.199, 9.965, 15.292], [2.133, 5.979, 13.17], [8.159, 7.7, 14.069], [9.028, 4.698, 15.835], [6.49, 0.942, 15.575], [6.036, 3.46, 18.078], [0.877, 2.387, 18.312], [1.353, 8.397, 14.175], [0.819, 0.864, 19.821], [9.136, 1.25, 9.5], [2.395, 1.821, 14.595], [9.393, 0.328, 12.96], [10.072, 8.403, 12.551], [4.708, 6.282, 12.707], [0.629, 8.553, 16.352], [7.02, 9.978, 12.78], [6.308, 0.874, 17.703]]}, "notes_on_the_results": {"known_limit": "Where our DFT code holds a lanthanide's 4f shell in the core, it uses pslibrary's PAW files with an added f projector. That projector was set by agreement with VASP, so a repeat in VASP isn't wholly independent. "}, "run_times": ["melt and quench of 2 cells with the learned potential PET-MAD, 64 runs (161 atoms): 2,515 to 6,656 s each on 4 vCPUs (AMD EPYC, Intel Xeon).", "r²SCAN relaxation in our DFT code, 128 runs (161 atoms): 128 to 1,848 s each on 16 vCPUs (AMD EPYC, Intel Xeon).", "HSE06 single point in our DFT code, 4 runs (161 atoms): 502 to 836 s each on 16 vCPUs (AMD EPYC, Intel Xeon)."]}